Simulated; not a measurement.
{"formula": "LaTiIr2Ga", "space_group": "I-4m2", "property": "orbital make-up of the electronic states", "method": {"name": "r²SCAN, with Löwdin's projections of the states", "program": "our DFT code", "known_error": "In our tests on 61 crystals, our DFT code and VASP agreed within 0.05 eV on a centre and 1 point on a share nine times in ten, but another choice of orbitals often changes a share by 10 to 60% of itself, and typically moves a centre by 0.1 eV, or by 0.3 for an early metal's d and 0.7 for a metal's p."}, "notes": ["Our DFT code projects the states on free atoms' orbitals, made orthogonal by Löwdin's method, and our own script averages over energy, so counts and shares are approximate.", "A shell's centre is the mean energy of the middle 80% of its filled states, over all its element's atoms, and its marks are the means around their 10% and 90% points. Its count includes its share of the bonds, so a formally empty shell has one too.", "Energies are from the Fermi level, and states are counted down to −12 eV, or −17 for La 5d, Ti 3d, Ga 4s and Ga 4p. A shell may have gaps between its marks, so its centre is a mean and needn't be a level. Weight in a distant band can pull a mark far out, and the centre too.", "Densities of states are of both spins, and are converged to about 5%, except beside narrow peaks and in dips. Those at the Fermi level are averaged over about 0.1 eV, so beside a steep edge they take in its tail.", "The rest of the states lies in shells that aren't named, such as most elements' outer s, or in no orbital, as between the atoms. Most metals' empty p shells aren't projected on, so their neighbours' counts and shares take in part of that weight.", "The d shell of La is wide enough to take in part of the neighbours' states, so its weight in the filled states and at the Fermi level can be too high.", "The f shell of La is empty in the free atom, so its count is mixed in from other states, and its weight in the filled states and at the Fermi level depends much on the projection.", "These states are calculated without spin–orbit coupling, which would split Ir 5d."], "structure": {"cell": {"a": 4.093, "c": 11.529}, "sites": [["La", "2a", 0, 0, 0], ["Ti", "2c", 0, 0.5, 0.25], ["Ir", "4e", 0, 0, 0.3846], ["Ga", "2d", 0, 0.5, 0.75]], "relaxed_in": "r²SCAN", "starting_structure": "a calculated one from the Alexandria database"}, "values": {"filled_shells": {"La 5d": {"electrons_per_atom": 2.1, "centre_eV": -2.87, "lower_mark_eV": -5.6, "upper_mark_eV": -0.3}, "La 4f": {"electrons_per_atom": 0.2, "centre_eV": -2.28, "lower_mark_eV": -4.2, "upper_mark_eV": -0.3}, "Ti 3d": {"electrons_per_atom": 2.8, "centre_eV": -2.35, "lower_mark_eV": -4.6, "upper_mark_eV": -0.3}, "Ir 5d": {"electrons_per_atom": 8.0, "centre_eV": -3.06, "lower_mark_eV": -4.4, "upper_mark_eV": -1.7}, "Ga 4s": {"electrons_per_atom": 1.2, "centre_eV": -7.32, "lower_mark_eV": -8.5, "upper_mark_eV": -2.5}, "Ga 4p": {"electrons_per_atom": 2.2, "centre_eV": -3.55, "lower_mark_eV": -5.5, "upper_mark_eV": -0.7}}, "states_at_the_fermi_level_per_eV_per_atom": 0.73, "mean_states_per_eV_per_atom_in_ranges_from_the_fermi_level": {"−1.5 to 0 eV": 0.5, "−0.3 to 0 eV": 0.65, "0 to 0.3 eV": 0.96, "0 to 1.5 eV": 0.76}, "shares_at_the_fermi_level_percent": {"Ti 3d": 28, "La 5d": 21, "Ir 5d": 20, "Ga 4p": 14, "La 4f": 2, "Ga 4s": 2, "the rest": 12}, "states_at_the_fermi_level_per_eV_per_atom_of_its_element": {"La 5d": 0.76, "La 4f": 0.09, "Ti 3d": 1.03, "Ir 5d": 0.37, "Ga 4s": 0.063, "Ga 4p": 0.51}}, "ground_state": {"method": "r²SCAN", "program": "our DFT code", "energy_above_hull_meV_per_atom": 29, "magnetic_order": "none"}, "notes_on_the_results": {"notes": ["Within 1.5 eV of the Fermi level the density of states, per eV and atom and averaged over about 0.1 eV, is highest (1.13) at the upper end of that range. Within 1.5 eV of the Fermi level it is lowest (0.33) at the lower end of that range."]}, "run_times": {"this_property": ["Our DFT code, r²SCAN single point with density of states (5 atoms, 9×9×9 k-mesh, 17×17×17 k-mesh for the density of states): 68 s on 4 vCPUs (AMD EPYC)."]}}